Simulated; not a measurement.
{"formula": "LaTiNbGe2", "space_group": "I-4m2", "property": "magnetic moments under pressure", "method": {"name": "r²SCAN, from cells of slightly less and more volume with the shape and atoms relaxed, at 0 K", "program": "dft", "known_error": "In our tests of r²SCAN on three strongly magnetic metals, the net moment's fall with pressure was within 12% of the measured one in two of them, but three times too small in YFe₂, and in 29 crystals whose d ln m/d ln V was 1 or more, another meta-GGA found no magnetic order in half, and typically differed by a factor of two in the rest."}, "caution": "The crystal's structure or ground state is in some doubt; see the notes after the results.", "values": {"log_moment_slope_with_log_volume": 1.37, "hydrostatic_bulk_modulus_GPa": 104}, "structure": {"cell": {"a": 4.134, "c": 12.152}, "sites": [["La", "2a", 0, 0, 0], ["Ti", "2c", 0, 0.5, 0.25], ["Nb", "2d", 0, 0.5, 0.75], ["Ge", "4e", 0, 0, 0.3901]], "relaxed_in": "r²SCAN", "starting_structure": "a calculated one from the Alexandria database"}, "ground_state": {"method": "r²SCAN", "program": "dft", "energy_above_hull_meV_per_atom": 69, "magnetic_order": "antiferromagnetic"}, "notes_on_the_results": {"notes": ["With 2% less and more volume (steps of 0.02 in ln V), and the shape and atoms relaxed, in the same magnetic order, the pressure changes by +2.18 and −2.00 GPa, which is a bulk modulus of 104 GPa. Each 1% of volume changes a by 0.34% and c by 0.31%.", "The integral of the spin density's size, which is 0.17 μB per atom, changes by −3.02% when squeezed and by +2.47% when stretched, so d ln m/d ln V is 1.37.", "The remaining notes are on the crystal's structure and ground state.", "Only some starts reach its moments, and DFT often gives such a metal moments that the real one lacks, so this one's may not be real.", "In its magnetic order, a distortion strains the crystal by up to 0.4%, which is averaged out in the structure that is given."]}, "run_times": {"this_property": ["r²SCAN relaxation in a fixed cell, 7 runs (10 atoms, 480 k-points, spin-polarised): from 31 s (2 steps) to 2.4 min (4 steps) on 16 vCPUs, summing to 7.8 min."]}}